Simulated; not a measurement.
{"step": "Ta(N(CH3)2)* → Ta(CH3NCH2)* + H*", "face": "Al₃Ta(110)", "about": "Part of a network of reactions for the thermal atomic layer deposition of Al3Ta on itself. The slab was cut from the crystal at rev-vdW-DF2's lattice (a = 3.846, c = 8.550 Å), and is 8.1 Å thick, with its lowest 57% of atoms held and Al outermost. In rev-vdW-DF2 it had the lowest surface energy of 23 endings of 9 low-index faces that aren't polar, each in its smallest cell, at chemical potentials midway between those of the film's equilibria with its two neighbouring solids. In rev-vdW-DF2's tests of this slab with Cl, CO and an adatom, a finer k-mesh than the energies' moved an energy of adsorption by up to 0.01 eV (0.7%), a wider cell (where the site was the same) by 0.01 eV (0.6%), and more held layers by 0.04 eV (2.3%), where the percentages are of those energies' mean size.", "method": "Plane-wave PAW DFT in our DFT code. rev-vdW-DF2 made the structures and vibrations, from starts that learned potentials proposed, and r²SCAN+rVV10, optB88-vdW and RPBE are single points on those structures. optB88-vdW is close kin to rev-vdW-DF2, so their agreement shows little, and RPBE has no dispersion, so it binds large fragments too weakly. A star marks what is adsorbed. Each fragment is alone in its cell on a clean face, where a film that grows is crowded and rough. Energies are electronic, with no zero-point energy unless they say so. The slab is Al66Ta18, with its lowest 48 atoms held, in a cell of 1.40 nm² by 27.5 Å, with a dipole correction. Its k-mesh is 2×2 shifted for structures and 3×3 for energies, which are extrapolated from a Gaussian smearing of 0.2 eV. Each energy had a search for lower electronic states. rev-vdW-DF2's also tested for a magnet, and the other methods have spin only where it found one. Wavenumbers are with the slab held still, so by the reduced mass the stretch of a bond to one of its atoms is too low, by up to about half where that atom is much the lighter. Reactants and products are each at their lowest found, and apart, from runs that aren't among those timed here. Atoms count as bonded within 1.22 times the sum of their covalent radii plus 0.1 Å, and hollows of different stacking aren't told apart.", "search": "The learned potential PET-MAD began 18 scans and 40 guesses with the bonds half made, and refined the lowest, which it also tried at 24 other places. Another learned potential climbed from 32 copies of the lowest tops. DFT tried 2 of the lowest paths, and a lower one may exist. Moves between sites and conformers are taken to be faster than the step. One calculator jumped between all these structures, which is the likely cause of any warning on its trajectory's energy.", "known_errors": ["Against 15 barriers of small molecules on Ru, Rh, Ir and NiAl, derived from measurements (three are those of functionals that match molecular beams, one of them RPBE), the mean absolute error was 0.41 eV (46% of the mean size) in rev-vdW-DF2, 0.50 (55%) in r²SCAN+rVV10, 0.35 (39%) in optB88-vdW and 0.16 (18%) in RPBE. On average rev-vdW-DF2 put the 7 from the gas 0.56 eV (77%) too low, the 5 splittings on the surface 0.29 eV (31%) too low and the 3 recombinations 0.28 eV (22%) too high. In rev-vdW-DF2, 29 differences between them of over 0.2 eV (0.87 on average) were 58% off, and 86% had the right sign. So rev-vdW-DF2 missed our pass mark (0.2 eV and 25%, with differences under 50% off and 85% right in sign). RPBE met it. Trends between faces are barely tested. No measured case had a halogen, a precursor or a large ligand, or was on Mo or a silicide.", "In all 26 whole reactions that were checked against tabulated enthalpies (of metal halides, carbonyls and RuO₄), all four methods put the way from the gaseous precursor to the film too far uphill, by a mean 1.6 to 1.9 eV a molecule (47% to 57% of the mean size). Their spread doesn't show this error, and how it's shared among the steps is unknown.", "A random 162 steps were searched again on PET-MAD alone, about three times as hard and from another seed. In rev-vdW-DF2 its top was over 0.1 eV lower (about 14% of a typical barrier) in 24, and that much higher in 11. Only 10 of the lower ones were converged saddles that lead to the products, and those were at most 0.5 eV lower.", "As a test of the program alone, VASP made r²SCAN+rVV10 single points on the same structures for 1099 steps of smaller fragments without spin. Its barriers differed from our DFT code's by a mean 0.004 eV (0.6% of their mean size), and by at most 0.03."], "outcome": "The top is a saddle that was converged on DFT's forces, with a negative curvature along its mode. DFT relaxations from its two sides gave the structures before and after it. Those could stop at 0.05 eV/Å, so either may be a shelf and no true minimum.", "top_above_the_reactants_eV": {"rev-vdW-DF2": 0.39, "r²SCAN+rVV10": 0.52, "optB88-vdW": 0.48, "RPBE": 0.87, "range": "0.48 eV, 85% of their mean size (0.13 eV without RPBE)"}, "reaction_energy_eV": {"rev-vdW-DF2": 0.23, "r²SCAN+rVV10": 0.39, "optB88-vdW": 0.26, "RPBE": 0.72, "range": "0.49 eV, 122% of their mean size (0.16 eV without RPBE)", "signs": "agree"}, "rates": {"about": "By transition-state theory, at kT/h over the highest in free energy of the top and the two sides, with no tunnelling, diffusion or count of equivalent paths. Where two fragments meet, a constant is per site, and is to be multiplied by both coverages. The adsorbate's atoms vibrate harmonically on a rigid slab, with imaginary modes and those under 50 cm⁻¹ raised to that, which understates the entropy of what is loosely bound.", "°C": [200, 300, 400], "forward": {"rev-vdW-DF2_zero_point_change_to_the_top_eV": -0.13, "rev-vdW-DF2_prefactor_over_the_top_at_300_°C_per_s": "2.6e+11", "log10_rate_constant_per_s": {"rev-vdW-DF2": [8.7, 9.1, 9.5], "r²SCAN+rVV10": [7.3, 8.0, 8.5], "optB88-vdW": [7.7, 8.4, 8.8], "RPBE": [3.5, 4.9, 5.9], "range": [5.2, 4.2, 3.6], "range_without_RPBE": [1.4, 1.1, 1.0]}}, "backward": {"rev-vdW-DF2_zero_point_change_to_the_top_eV": 0.03, "rev-vdW-DF2_prefactor_over_the_top_at_300_°C_per_s": "1.1e+13", "log10_rate_constant_per_s": {"rev-vdW-DF2": [11.0, 11.4, 11.6], "r²SCAN+rVV10": [11.3, 11.6, 11.8], "optB88-vdW": [10.4, 10.8, 11.2], "RPBE": [11.0, 11.4, 11.7], "range": [0.9, 0.8, 0.6], "range_without_RPBE": [0.9, 0.8, 0.6]}}}, "in_rev-vdW-DF2": {"apart": {"Ta(N(CH3)2)*": "Ta to 5 Al", "Ta(CH3NCH2)*": "Ta to 5 Al and 1 Ta; C to 1 Al; N to 1 Al", "H*": "H to 2 Al"}, "along_the_path": {"before": {"eV_against_the_top_on_the_structures_mesh": -0.29, "parting_C2–H4_Å": 1.15, "bonded": "Ta to 5 Al and 1 Ta; N to 1 Al"}, "top": {"eV_against_the_top_on_the_structures_mesh": 0.0, "parting_C2–H4_Å": 1.54, "bonded": "Ta to 4 Al and 1 Ta; N to 1 Al"}, "after": {"eV_against_the_top_on_the_structures_mesh": -0.49, "parting_C2–H4_Å": 2.55, "bonded": "Ta to 4 Al and 1 Ta; H to 1 Al; N to 1 Al"}}, "at_the_top": {"bonds_to_the_slab_Å": {"Ta1–Ta(s)": [2.57], "Ta1–Al(s)": [2.71, 2.75, 2.87, 2.89], "N6–Al(s)": [1.99]}, "own_bonds_Å": {"Ta1–C2": 2.32, "Ta1–H4": 1.85, "Ta1–N6": 2.21, "C2–N6": 1.42, "N6–C7": 1.47}, "bader_charge_e": -0.85, "bader_charges_e": {"Ta1": 0.24, "C2": 0.16, "N6": -1.36, "C7": 0.32}, "work_function_eV": {"clean": 4.01, "with_it": 3.61}, "d_band_centre_of_the_bonded_atoms_when_clean_eV": 0.47, "largest_move_of_a_slab_atom_Å": 0.32, "wavenumbers_cm-1": "924i 70 97 108 134 159 194 230 251 363 432 498 567 902 940 1064 1080 1100 1183 1195 1388 1417 1426 1441 1676 2901 2914 2961 2992 2992", "structure_Å": "Ta1 0.00 0.00 1.21; C2 -1.88 -0.60 2.44; H3 -2.91 -0.55 2.08; H4 -1.59 0.76 1.78; H5 -1.79 -0.35 3.51; N6 -1.12 -1.73 2.03; C7 -0.67 -2.66 3.07; H8 -0.21 -2.13 3.92; H9 -1.52 -3.25 3.44; H10 0.08 -3.35 2.64; Ta(s) -0.08 -0.13 -1.36; Al(s) 1.37 -2.24 0.04; Al(s) -1.36 2.09 0.14; Al(s) -1.42 -2.29 0.15; Al(s) 1.40 2.18 0.28"}}, "run_times": ["a search for a fragment's poses with the learned potential PET-MAD (94 atoms): 632 s on 16 vCPUs (AMD EPYC).", "a search for a step's saddles with the learned potential PET-MAD (94 atoms): 1,260 s on 16 vCPUs (Intel Xeon).", "rev-vdW-DF2 search for a saddle and its ends in our DFT code, with the learned potential PET-MAD choosing the steps (94 atoms): 528 s on 16 vCPUs (AMD EPYC).", "rev-vdW-DF2 relaxation of a slab in our DFT code (84 atoms): 35 s on 16 vCPUs (AMD EPYC).", "rev-vdW-DF2 single point on a slab in our DFT code, with a search for lower electronic states, 3 runs (84 to 94 atoms): 17 to 347 s each on 16 vCPUs (AMD EPYC).", "r²SCAN+rVV10 single point on a slab in our DFT code, with a search for lower electronic states, 2 runs (84 to 94 atoms): 101 to 591 s each on 16 vCPUs (AMD EPYC, Intel Xeon).", "optB88-vdW single point on a slab in our DFT code, with a search for lower electronic states, 2 runs (84 to 94 atoms): 38 to 187 s each on 16 vCPUs (AMD EPYC, Intel Xeon).", "RPBE single point on a slab in our DFT code, with a search for lower electronic states, 2 runs (84 to 94 atoms): 43 to 236 s each on 16 vCPUs (AMD EPYC, Intel Xeon).", "searches for saddles and their ends with a learned potential, and not DFT (94 atoms): 8 s on one shared H100.", "rev-vdW-DF2 force constants of an adsorbate by finite differences in our DFT code, 2 runs (94 atoms): 496 to 506 s each on 16 vCPUs (AMD EPYC)."]}